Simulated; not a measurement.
{"formula": "CsCu2BrCl2", "space_group": "P2_1/m", "property": "relaxed structure and formation energy", "method": {"name": "r²SCAN+rVV10", "program": "dft"}, "notes": ["The hull is built from a list of measured and predicted phases of these elements, in the same method. Most of those were relaxed by a learned potential and then loosely by DFT, which in a few left the potential's cell as it was.", "In our tests the cohesive energies of 22 transition metals missed by 0.4 eV per atom on average, and a compound carries its elements' errors in proportion.", "A label such as Cl1 counts that element's sites, in the structure's order.", "The formation energy is relative to bcc Cs, fcc Cu, solid Br₂ and Cl₂ molecules.", "Our list of phases has no other structure of this formula, so none was compared.", "r²SCAN binds monovalent Cu in halides too weakly against divalent Cu and the metal, by 0.3 to 0.5 eV for each Cu atom in our tests against measurement. So it makes the real CuCl, CuBr and CuI unstable, and halides with less Cu too stable.", "r²SCAN+rVV10 puts Cu's and Ag's filled d levels too high, so such a compound's gap is typically 1 to 2 eV too narrow, and can close."], "structure": {"cell": {"a": 7.528, "b": 5.697, "c": 7.452, "beta": 107}, "sites": [["Cs", "2e", 0.1583, 0.25, 0.3191], ["Cu", "4f", 0.379, 0.0227, 0.8386], ["Br", "2e", 0.6686, 0.25, 0.8989], ["Cl", "2e", 0.1137, 0.25, 0.7917], ["Cl", "2e", 0.6463, 0.25, 0.3955]], "relaxed_in": "r²SCAN+rVV10", "before_relaxation": {"source": "a calculated one from the Open Quantum Materials Database", "space_group": "P2_1/m", "cell": {"a": 7.799, "b": 5.777, "c": 7.812, "beta": 108.38}, "sites": [["Cs", "2e", 0.1658, 0.25, 0.3252], ["Cu", "4f", 0.3799, 0.0279, 0.8397], ["Br", "2e", 0.6681, 0.25, 0.9069], ["Cl", "2e", 0.1155, 0.25, 0.7796], ["Cl", "2e", 0.6374, 0.25, 0.3802]]}}, "values": {"formation_energy_eV_per_atom": -1.126, "energy_above_hull_meV_per_atom": 12, "cohesive_energy_eV_per_atom": 3.32, "band_gap_eV": 2.15, "gap_is_direct": true, "least_direct_gap_eV": 2.15, "density_g_per_cm3": 4.46, "volume_Å3_per_atom": 25.47, "magnetic_order": "none", "dimensions_of_bonding": 3, "is_polar": false, "nearest_neighbours_Å": {"Cu–Cl": 2.3, "Cu–Br": 2.46, "Cs–Cl": 3.46}, "neighbours": {"Cs": "8 Cl at 3.46 to 4.06 Å, 3 Br (2 at 3.70 and 1 at 4.08 Å) and 2 Cu at 3.96 Å [1 more Br at 4.87 Å]", "Cu": "2 Cl at 2.30 and 2.32 Å, 2 Br at 2.46 and 2.60 Å and 2 Cu at 2.57 and 2.59 Å [CuCl₂Br₂ tetrahedron, angles 98 to 119°]", "Br": "4 Cu (2 at 2.46 and 2 at 2.60 Å) and 3 Cs (2 at 3.70 and 1 at 4.08 Å)", "Cl1": "2 Cu at 2.32 Å (68° apart) and 4 Cs (2 at 3.46, 1 at 3.63 and 1 at 3.85 Å)", "Cl2": "2 Cu at 2.30 Å (85° apart) and 4 Cs (1 at 3.55, 2 at 3.60 and 1 at 4.06 Å)"}, "lowest_mixture_of_other_formulas": [{"formula": "CsCu2Cl3", "space_group": "P-1", "share_of_atoms": 0.667, "formation_energy_eV_per_atom": -1.24, "structure_is_by_analogy": true}, {"formula": "CsCu2Br4", "space_group": "I4/m", "share_of_atoms": 0.222, "formation_energy_eV_per_atom": -0.904, "structure_is_from": "Alexandria"}, {"formula": "Cs3Cu2Br5", "space_group": "Pnma", "share_of_atoms": 0.079, "formation_energy_eV_per_atom": -1.389, "structure_is_from": "the Materials Project"}, {"formula": "Cu", "share_of_atoms": 0.032}], "energy_above_that_mixture_meV_per_atom": 12}, "notes_on_the_results": {"notes": ["DFT reaches this structure both by itself and after a learned potential has taken the relaxation's first steps. No distortion of lower symmetry was looked for, except any that an order of spins or orbitals brings, so the crystal may be unstable against one.", "Through its 2 Br and 2 Cl, Cu shares edges with 3 Cu, and corners with 2 Cu (Cu–Br–Cu 98°). That count leaves out Cs.", "The CsCu₂Cl₃ in the mixture lies 31 meV per atom below a measured form, which is in space group Cmcm (COD 7246301).", "No moments survive from a start with parallel spins.", "The band gap is direct, at Γ."], "on_the_method": {"known_error": "On compounds with a large volume per atom in our tests, it missed measured formation enthalpies by 0.06 eV per atom and volumes by 1.7% on average. Its competing phases and elements may have used any of our builds. Put on one zero, their energies agreed within 0.13 meV per atom in nine of ten, but about one magnetic run in fifty ended in another state."}}, "run_times": {"relaxation_and_ground_state": ["The learned potential PET-MAD, first guess at the structure, which DFT may not use (12 atoms): 25 s on 4 vCPUs (AMD EPYC).", "r²SCAN+rVV10 single point, 2 runs (12 atoms, 32 k-points, spin-polarised): 26 s each on 4 vCPUs (Intel Xeon).", "r²SCAN+rVV10 single point (12 atoms, 120 k-points): 6 s on 16 vCPUs (Intel Xeon).", "r²SCAN+rVV10 relaxation, 2 runs (12 atoms): 9 s (24 k-points, 5 steps) and 16 s (32 k-points, 8 steps) on 16 vCPUs (Intel Xeon).", "r²SCAN+rVV10 single point with band energies (12 atoms, 36 k-points, bands at 92 k-points): 14 s on 16 vCPUs (Intel Xeon).", "r²SCAN+rVV10 single point with band energies (12 atoms, 36 k-points, bands at 5 k-points): 16 s on 4 vCPUs (Intel Xeon).", "Together these used 18 vCPU-minutes."]}}